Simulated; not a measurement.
{"material": "amorphous Ti₀.₈Hf₀.₂O₁.₄₅N₀.₃₆ on GaN", "family": "amorphous insulators on GaN and silicon carbide", "design": {"channel": "GaN", "host": "Ti", "guest": "Hf", "share": 0.2, "nitrogen": 0.2}, "what": "one periodic stack of amorphous Ti₀.₈Hf₀.₂O₁.₄₅N₀.₃₆ and GaN(0001), with two interfaces", "formula": "Ga120Hf8Ti32H18N136O65", "method": "Quenched from the melt with the learned potential PET-MAD, and partly relaxed in r²SCAN with the channel's inner planes held. The barriers use this stack's line-up, HSE06 edges for the channel, and dielectric-dependent PBE0 edges for the vibrating glass. The channel is two mirrored halves, whose backs are capped with hydrogen and face each other across a gap.", "check_against_measurements": {"summary": "Barriers for holes were compared with 18 photoemission values from three groups, mostly of simple oxides on GaN. A change of insulator within one group's values was 0.63 eV off, against 1.03 eV for predicting no change, but among the metal oxides alone it was hardly better than predicting no change. Barriers for electrons failed the same check (1.6 eV off, no better than no change), and oxynitrides, the interface's own dipole and the other properties are unchecked.", "properties": {"barrier for holes": {"bar": "missed, with an error in a change of 0.63 eV, where 0.5 was allowed and predicting no change gives 1.03", "least_change_taken_as_resolved": "0.65 eV"}}, "failed": {"barrier for electrons": "an error in a change of 1.63 eV, against a bar of 0.50 and 1.60 for predicting no change"}}, "known_limit": "Against 12 measured cases on GaN and SiC, ten of this method's conduction edges were within about 0.8 eV, as often high as low. MgO's was about 3 eV too low, and that of an oxide of Al and Ti 1.5 eV too high. So a change in the barrier for electrons between insulators was no better than predicting none.", "caveats": ["By our own rule, a cell is partly crystallised if its cations' strongest Bragg peak is over half a perfect crystal's. Glassy ones have 0.15 to 0.4 of it, and some lie between.", "The hybrid's gaps of these glasses can miss those of real films by about 2 eV either way. Silica's is 9.9 eV against a measured 8.9 (Afanas'ev and Stesmans, 2000), and MgO's barriers on GaN are 2.3 eV for holes and 0.1 for electrons, against a measured 1.2 and 2.8 (Supardan and colleagues, 2019)."], "against_photoemission": "This very pair wasn't compared. In the check's TiO₂ on GaN, the insulator's conduction edge over the channel's valence edge is 0.53 eV above one group's measured value, and the barrier for holes is 0.34 eV above one group's measured value. Nitrogen moves the valence edge, and this design may miss by another amount.", "quench_ps": 13.8, "partly_crystallised": false, "strongest_bragg_peak_of_the_cations": 0.237, "barriers_ev": {"electrons": 0.378, "holes": 0.282}, "r2scan_gap_at_one_k_point_ev": 0.068, "largest_force_left_ev_angstrom": 0.119, "structure_from_learned_potential": {"lattice_angstrom": [[9.567, 5.524, 0.0], [-9.567, 5.524, 0.0], [0.0, 0.0, 44.262]], "sites_fractional": [["Ga", 0.9995, 0.5022, 0.6336], ["Ga", 0.1645, 0.8338, 0.6355], ["Ga", 0.0008, 0.0037, 0.6324], ["Ga", 0.1673, 0.34, 0.6329], ["Ga", 0.3305, 0.6703, 0.6333], ["Ga", 0.3344, 0.1733, 0.6342], ["Ga", 0.4992, 0.5045, 0.6316], ["Ga", 0.6676, 0.8402, 0.6323], ["Ga", 0.496, 0.0023, 0.6366], ["Ga", 0.6607, 0.3344, 0.6353], ["Ga", 0.8322, 0.6674, 0.6323], ["Ga", 0.83, 0.1667, 0.6332], ["N", 0.1643, 0.6694, 0.6192], ["N", 0.3308, 0.0022, 0.6212], ["N", 0.1683, 0.1731, 0.6195], ["N", 0.333, 0.5059, 0.6184], ["N", 0.4981, 0.8391, 0.6198], ["N", 0.4991, 0.3373, 0.6187], ["N", 0.6683, 0.6723, 0.619], ["N", 0.8347, 0.0027, 0.6186], ["N", 0.6604, 0.1679, 0.6207], ["N", 0.83, 0.4974, 0.62], ["N", 0.9996, 0.8339, 0.6194], ["N", 0.9976, 0.3349, 0.62], ["Ga", 0.1664, 0.6673, 0.5751], ["Ga", 0.3333, 0.0, 0.576], ["Ga", 0.1675, 0.1678, 0.5752], ["Ga", 0.3332, 0.5009, 0.5746], ["Ga", 0.4995, 0.8346, 0.5754], ["Ga", 0.5001, 0.3334, 0.5749], ["Ga", 0.6672, 0.6676, 0.5747], ["Ga", 0.8337, 0.0002, 0.5747], ["Ga", 0.6649, 0.1665, 0.5759], ["Ga", 0.8326, 0.4988, 0.5754], ["Ga", 0.0005, 0.8333, 0.5752], ["Ga", 0.9997, 0.3335, 0.5753], ["N", 0.0, 0.5, 0.5608], ["N", 0.1667, 0.8333, 0.5608], ["N", 0.0, 0.0, 0.5608], ["N", 0.1667, 0.3333, 0.5608], ["N", 0.3333, 0.6667, 0.5608], ["N", 0.3333, 0.1667, 0.5608], ["N", 0.5, 0.5, 0.5608], ["N", 0.6667, 0.8333, 0.5608], ["N", 0.5, 0.0, 0.5608], ["N", 0.6667, 0.3333, 0.5608], ["N", 0.8333, 0.6667, 0.5608], ["N", 0.8333, 0.1667, 0.5608], ["Ga", 0.0, 0.5, 0.5165], ["Ga", 0.1667, 0.8333, 0.5165], ["Ga", 0.0, 0.0, 0.5165], ["Ga", 0.1667, 0.3333, 0.5165], ["Ga", 0.3333, 0.6667, 0.5165], ["Ga", 0.3333, 0.1667, 0.5165], ["Ga", 0.5, 0.5, 0.5165], ["Ga", 0.6667, 0.8333, 0.5165], ["Ga", 0.5, 0.0, 0.5165], ["Ga", 0.6667, 0.3333, 0.5165], ["Ga", 0.8333, 0.6667, 0.5165], ["Ga", 0.8333, 0.1667, 0.5165], ["N", 0.1667, 0.6667, 0.5021], ["N", 0.3333, 1.0, 0.5021], ["N", 0.1667, 0.1667, 0.5021], ["N", 0.3333, 0.5, 0.5021], ["N", 0.5, 0.8333, 0.5021], ["N", 0.5, 0.3333, 0.5021], ["N", 0.6667, 0.6667, 0.5021], ["N", 0.8333, 1.0, 0.5021], ["N", 0.6667, 0.1667, 0.5021], ["N", 0.8333, 0.5, 0.5021], ["N", 0.0, 0.8333, 0.5021], ["N", 1.0, 0.3333, 0.5021], ["Ga", 0.1667, 0.6667, 0.4579], ["Ga", 0.3333, 1.0, 0.4579], ["Ga", 0.1667, 0.1667, 0.4579], ["Ga", 0.3333, 0.5, 0.4579], ["Ga", 0.5, 0.8333, 0.4579], ["Ga", 0.5, 0.3333, 0.4579], ["Ga", 0.6667, 0.6667, 0.4579], ["Ga", 0.8333, 1.0, 0.4579], ["Ga", 0.6667, 0.1667, 0.4579], ["Ga", 0.8333, 0.5, 0.4579], ["Ga", 0.0, 0.8333, 0.4579], ["Ga", 1.0, 0.3333, 0.4579], ["N", 0.0, 0.5, 0.4434], ["N", 0.1667, 0.8333, 0.4434], ["N", 0.0, 0.0, 0.4434], ["N", 0.1667, 0.3333, 0.4434], ["N", 0.3333, 0.6667, 0.4434], ["N", 0.3333, 0.1667, 0.4434], ["N", 0.5, 0.5, 0.4434], ["N", 0.6667, 0.8333, 0.4434], ["N", 0.5, 0.0, 0.4434], ["N", 0.6667, 0.3333, 0.4434], ["N", 0.8333, 0.6667, 0.4434], ["N", 0.8333, 0.1667, 0.4434], ["Ga", 0.0, 0.5, 0.3992], ["Ga", 0.1667, 0.8333, 0.3992], ["Ga", 0.0, 0.0, 0.3992], ["Ga", 0.1667, 0.3333, 0.3992], ["Ga", 0.3333, 0.6667, 0.3992], ["Ga", 0.3333, 0.1667, 0.3992], ["Ga", 0.5, 0.5, 0.3992], ["Ga", 0.6667, 0.8333, 0.3992], ["Ga", 0.5, 0.0, 0.3992], ["Ga", 0.6667, 0.3333, 0.3992], ["Ga", 0.8333, 0.6667, 0.3992], ["Ga", 0.8333, 0.1667, 0.3992], ["N", 0.1667, 0.6667, 0.3847], ["N", 0.3333, 1.0, 0.3847], ["N", 0.1667, 0.1667, 0.3847], ["N", 0.3333, 0.5, 0.3847], ["N", 0.5, 0.8333, 0.3847], ["N", 0.5, 0.3333, 0.3847], ["N", 0.6667, 0.6667, 0.3847], ["N", 0.8333, 1.0, 0.3847], ["N", 0.6667, 0.1667, 0.3847], ["N", 0.8333, 0.5, 0.3847], ["N", 0.0, 0.8333, 0.3847], ["N", 1.0, 0.3333, 0.3847], ["H", 0.3333, 1.0, 0.3617], ["H", 0.1667, 0.1667, 0.3617], ["H", 0.3333, 0.5, 0.3617], ["H", 0.5, 0.8333, 0.3617], ["H", 0.6667, 0.6667, 0.3617], ["H", 0.6667, 0.1667, 0.3617], ["H", 0.8333, 0.5, 0.3617], ["H", 0.0, 0.8333, 0.3617], ["H", 1.0, 0.3333, 0.3617], ["Ga", 0.0023, 0.4995, 0.0007], ["Ga", 0.1674, 0.8378, 0.9987], ["Ga", 0.0016, 0.0016, 0.0024], ["Ga", 0.1692, 0.3349, 1.0], ["Ga", 0.3408, 0.6711, 0.0], ["Ga", 0.3346, 0.1678, 0.9996], ["Ga", 0.5032, 0.5026, 0.0012], ["Ga", 0.6721, 0.8322, 0.0007], ["Ga", 0.5033, 0.9994, 0.0008], ["Ga", 0.6681, 0.3338, 0.9998], ["Ga", 0.8322, 0.6646, 0.9998], ["Ga", 0.8368, 0.1706, 0.0032], ["N", 0.1706, 0.6708, 0.0123], ["N", 0.3356, 0.0014, 0.014], ["N", 0.1698, 0.1688, 0.0149], ["N", 0.3358, 0.5024, 0.0144], ["N", 0.5075, 0.8366, 0.0149], ["N", 0.5006, 0.3344, 0.0144], ["N", 0.6678, 0.6659, 0.0151], ["N", 0.8345, 0.0007, 0.0153], ["N", 0.6679, 0.1674, 0.015], ["N", 0.8357, 0.4998, 0.0146], ["N", 0.9987, 0.8315, 0.0142], ["N", 0.0054, 0.3363, 0.0156], ["Ga", 0.1674, 0.6676, 0.058], ["Ga", 0.3335, 0.0003, 0.0585], ["Ga", 0.1677, 0.1675, 0.059], ["Ga", 0.3336, 0.5003, 0.0587], ["Ga", 0.5013, 0.834, 0.059], ["Ga", 0.5001, 0.3333, 0.0587], ["Ga", 0.6669, 0.6665, 0.0591], ["Ga", 0.8332, 0.9996, 0.0594], ["Ga", 0.6664, 0.1669, 0.0591], ["Ga", 0.8334, 0.4998, 0.0586], ["Ga", 0.9997, 0.8324, 0.0586], ["Ga", 0.0013, 0.3341, 0.0594], ["N", 0.0, 0.5, 0.0731], ["N", 0.1667, 0.8333, 0.0731], ["N", 0.0, 0.0, 0.0731], ["N", 0.1667, 0.3333, 0.0731], ["N", 0.3333, 0.6667, 0.0731], ["N", 0.3333, 0.1667, 0.0731], ["N", 0.5, 0.5, 0.0731], ["N", 0.6667, 0.8333, 0.0731], ["N", 0.5, 0.0, 0.0731], ["N", 0.6667, 0.3333, 0.0731], ["N", 0.8333, 0.6667, 0.0731], ["N", 0.8333, 0.1667, 0.0731], ["Ga", 0.0, 0.5, 0.1174], ["Ga", 0.1667, 0.8333, 0.1174], ["Ga", 0.0, 0.0, 0.1174], ["Ga", 0.1667, 0.3333, 0.1174], ["Ga", 0.3333, 0.6667, 0.1174], ["Ga", 0.3333, 0.1667, 0.1174], ["Ga", 0.5, 0.5, 0.1174], ["Ga", 0.6667, 0.8333, 0.1174], ["Ga", 0.5, 0.0, 0.1174], ["Ga", 0.6667, 0.3333, 0.1174], ["Ga", 0.8333, 0.6667, 0.1174], ["Ga", 0.8333, 0.1667, 0.1174], ["N", 0.1667, 0.6667, 0.1318], ["N", 0.3333, 1.0, 0.1318], ["N", 0.1667, 0.1667, 0.1318], ["N", 0.3333, 0.5, 0.1318], ["N", 0.5, 0.8333, 0.1318], ["N", 0.5, 0.3333, 0.1318], ["N", 0.6667, 0.6667, 0.1318], ["N", 0.8333, 1.0, 0.1318], ["N", 0.6667, 0.1667, 0.1318], ["N", 0.8333, 0.5, 0.1318], ["N", 0.0, 0.8333, 0.1318], ["N", 1.0, 0.3333, 0.1318], ["Ga", 0.1667, 0.6667, 0.176], ["Ga", 0.3333, 1.0, 0.176], ["Ga", 0.1667, 0.1667, 0.176], ["Ga", 0.3333, 0.5, 0.176], ["Ga", 0.5, 0.8333, 0.176], ["Ga", 0.5, 0.3333, 0.176], ["Ga", 0.6667, 0.6667, 0.176], ["Ga", 0.8333, 1.0, 0.176], ["Ga", 0.6667, 0.1667, 0.176], ["Ga", 0.8333, 0.5, 0.176], ["Ga", 0.0, 0.8333, 0.176], ["Ga", 1.0, 0.3333, 0.176], ["N", 0.0, 0.5, 0.1905], ["N", 0.1667, 0.8333, 0.1905], ["N", 0.0, 0.0, 0.1905], ["N", 0.1667, 0.3333, 0.1905], ["N", 0.3333, 0.6667, 0.1905], ["N", 0.3333, 0.1667, 0.1905], ["N", 0.5, 0.5, 0.1905], ["N", 0.6667, 0.8333, 0.1905], ["N", 0.5, 0.0, 0.1905], ["N", 0.6667, 0.3333, 0.1905], ["N", 0.8333, 0.6667, 0.1905], ["N", 0.8333, 0.1667, 0.1905], ["Ga", 0.0, 0.5, 0.2347], ["Ga", 0.1667, 0.8333, 0.2347], ["Ga", 0.0, 0.0, 0.2347], ["Ga", 0.1667, 0.3333, 0.2347], ["Ga", 0.3333, 0.6667, 0.2347], ["Ga", 0.3333, 0.1667, 0.2347], ["Ga", 0.5, 0.5, 0.2347], ["Ga", 0.6667, 0.8333, 0.2347], ["Ga", 0.5, 0.0, 0.2347], ["Ga", 0.6667, 0.3333, 0.2347], ["Ga", 0.8333, 0.6667, 0.2347], ["Ga", 0.8333, 0.1667, 0.2347], ["N", 0.1667, 0.6667, 0.2492], ["N", 0.3333, 1.0, 0.2492], ["N", 0.1667, 0.1667, 0.2492], ["N", 0.3333, 0.5, 0.2492], ["N", 0.5, 0.8333, 0.2492], ["N", 0.5, 0.3333, 0.2492], ["N", 0.6667, 0.6667, 0.2492], ["N", 0.8333, 1.0, 0.2492], ["N", 0.6667, 0.1667, 0.2492], ["N", 0.8333, 0.5, 0.2492], ["N", 0.0, 0.8333, 0.2492], ["N", 1.0, 0.3333, 0.2492], ["H", 0.3333, 1.0, 0.2722], ["H", 0.1667, 0.1667, 0.2722], ["H", 0.3333, 0.5, 0.2722], ["H", 0.5, 0.8333, 0.2722], ["H", 0.6667, 0.6667, 0.2722], ["H", 0.6667, 0.1667, 0.2722], ["H", 0.8333, 0.5, 0.2722], ["H", 0.0, 0.8333, 0.2722], ["H", 1.0, 0.3333, 0.2722], ["O", 0.3073, 0.656, 0.8623], ["O", 0.8607, 0.7795, 0.7876], ["O", 0.4933, 0.3639, 0.7207], ["Ti", 0.489, 0.6275, 0.7574], ["Hf", 0.1512, 0.6662, 0.8882], ["Ti", 0.2779, 0.1772, 0.8614], ["O", 0.5274, 0.539, 0.786], ["O", 0.0194, 0.0197, 0.7596], ["Ti", 0.2095, 0.691, 0.7707], ["N", 0.1573, 0.827, 0.6799], ["N", 0.5579, 0.7257, 0.9061], ["O", 0.1797, 0.0847, 0.8988], ["Ti", 0.588, 0.1461, 0.7835], ["Hf", 0.8821, 0.4527, 0.8146], ["N", 0.1389, 0.2609, 0.8639], ["O", 0.2706, 0.4684, 0.8264], ["O", 0.6255, 0.3347, 0.6775], ["Ti", 0.6822, 0.9639, 0.8035], ["O", 0.3704, 0.372, 0.9006], ["N", 0.3324, 0.1737, 0.9543], ["O", 0.8225, 0.0209, 0.8661], ["O", 0.9736, 0.1666, 0.9131], ["O", 0.8005, 0.1356, 0.6731], ["N", 0.3385, 0.6389, 0.7778], ["Ti", 0.0037, 0.9686, 0.7992], ["O", 0.8661, 0.0189, 0.8068], ["O", 0.8105, 0.7585, 0.8522], ["Hf", 0.8187, 0.4895, 0.9327], ["Hf", 0.6772, 0.0218, 0.7039], ["Ti", 0.9849, 0.6552, 0.6977], ["O", 0.6878, 0.2064, 0.7199], ["O", 0.4861, 0.1673, 0.752], ["N", 0.18, 0.141, 0.8199], ["Ti", 0.511, 0.1643, 0.9411], ["N", 0.1819, 0.349, 0.9563], ["O", 0.8634, 0.1735, 0.9614], ["Ti", 0.5439, 0.1261, 0.8622], ["Ti", 0.1535, 0.4899, 0.7043], ["Ti", 0.1142, 0.2951, 0.8184], ["N", 0.645, 0.6645, 0.7236], ["O", 0.924, 0.8888, 0.906], ["O", 0.0087, 0.0199, 0.9601], ["Ti", 0.4702, 0.8324, 0.9311], ["Ti", 0.8993, 0.3282, 0.8702], ["Hf", 0.8227, 0.8362, 0.7445], ["N", 0.5759, 0.7994, 0.83], ["O", 0.6327, 0.0258, 0.7681], ["O", 0.9535, 0.3098, 0.8267], ["O", 0.7996, 0.6305, 0.9587], ["O", 0.9859, 0.51, 0.858], ["N", 0.3413, 0.5169, 0.7226], ["O", 0.1607, 0.8779, 0.9577], ["O", 0.0196, 0.5251, 0.6764], ["Ti", 0.3303, 0.3682, 0.7006], ["Ti", 0.4856, 0.2038, 0.7052], ["O", 0.8388, 0.5161, 0.7243], ["O", 0.7645, 0.3244, 0.7794], ["Ti", 0.6461, 0.6595, 0.9319], ["O", 0.1383, 0.9017, 0.7882], ["O", 0.8708, 0.3474, 0.9099], ["O", 0.0975, 0.2762, 0.7778], ["O", 0.3134, 0.8018, 0.9126], ["Ti", 0.3016, 0.014, 0.763], ["Ti", 0.8347, 0.357, 0.7371], ["O", 0.1574, 0.6514, 0.7253], ["Ti", 0.649, 0.5208, 0.6987], ["Ti", 0.6403, 0.8784, 0.8748], ["Ti", 0.8349, 0.0215, 0.9394], ["Ti", 0.3311, 0.8156, 0.7022], ["O", 0.9903, 0.6533, 0.9119], ["O", 0.501, 0.9998, 0.9576], ["O", 0.0287, 0.5735, 0.7871], ["O", 0.3457, 0.0378, 0.8614], ["O", 0.3446, 0.1891, 0.6765], ["O", 0.7345, 0.3012, 0.8565], ["Ti", 0.6205, 0.4653, 0.8615], ["Ti", 0.9029, 0.7391, 0.8839], ["O", 0.7158, 0.83, 0.9588], ["O", 0.6829, 0.9803, 0.9179], ["O", 0.1901, 0.3814, 0.6747], ["O", 0.1462, 0.473, 0.9027], ["O", 0.2816, 0.0543, 0.7229], ["Ti", 0.0265, 0.1895, 0.7417], ["O", 0.6531, 0.8013, 0.7747], ["N", 0.9973, 0.3489, 0.7281], ["O", 0.8293, 0.6358, 0.6749], ["O", 0.9781, 0.8132, 0.7212], ["O", 0.6324, 0.0905, 0.822], ["O", 0.5351, 0.9604, 0.8727], ["O", 0.7375, 0.5182, 0.8265], ["O", 0.2703, 0.7673, 0.8138], ["Ti", 0.0289, 0.3482, 0.9362], ["O", 0.6476, 0.8457, 0.6744], ["O", 0.4811, 0.2837, 0.8542], ["N", 0.5064, 0.5203, 0.6745], ["O", 0.502, 0.5087, 0.9568], ["O", 0.5522, 0.1794, 0.9019], ["Hf", 0.68, 0.6826, 0.8138], ["O", 0.4795, 0.0001, 0.6823], ["Ti", 0.505, 0.6855, 0.6937], ["Ti", 0.341, 0.3478, 0.9409], ["Hf", 0.2217, 0.9113, 0.8293], ["O", 0.0259, 0.0074, 0.6734], ["O", 0.398, 0.7093, 0.9603], ["Ti", 0.0017, 0.0765, 0.8795], ["O", 0.4, 0.0559, 0.8012], ["O", 0.9858, 0.4704, 0.9586], ["O", 0.0856, 0.7803, 0.8621], ["O", 0.5204, 0.5438, 0.8517], ["O", 0.8306, 0.0156, 0.7292], ["O", 0.4972, 0.8206, 0.7213], ["O", 0.1706, 0.2173, 0.7197], ["Hf", 0.2966, 0.4698, 0.8735], ["Ti", 0.1448, 0.0091, 0.9386], ["N", 0.6557, 0.3196, 0.9571], ["Ti", 0.1211, 0.9634, 0.6985], ["Ti", 0.3725, 0.6765, 0.821], ["N", 0.0992, 0.0217, 0.8414], ["N", 0.3311, 0.6845, 0.6768], ["O", 0.3197, 0.8692, 0.7513], ["N", 0.7202, 0.564, 0.9002]]}, "structure_after_r2scan": {"lattice_angstrom": [[9.567, 5.524, 0.0], [-9.567, 5.524, 0.0], [0.0, 0.0, 44.262]], "sites_fractional": [["Ga", 0.9973, 0.4977, 0.6334], ["Ga", 0.161, 0.8292, 0.6355], ["Ga", 0.9982, 0.9994, 0.6327], ["Ga", 0.1655, 0.336, 0.6329], ["Ga", 0.3284, 0.6669, 0.6334], ["Ga", 0.3323, 0.1703, 0.6336], ["Ga", 0.4974, 0.5008, 0.632], ["Ga", 0.6653, 0.8361, 0.6328], ["Ga", 0.4942, 0.9996, 0.637], ["Ga", 0.6593, 0.3304, 0.6352], ["Ga", 0.8295, 0.6626, 0.6328], ["Ga", 0.8275, 0.1624, 0.6335], ["N", 0.1621, 0.6656, 0.619], ["N", 0.3285, 0.9989, 0.6211], ["N", 0.1653, 0.1689, 0.6193], ["N", 0.3312, 0.5026, 0.6182], ["N", 0.4964, 0.8364, 0.6197], ["N", 0.4981, 0.3344, 0.6184], ["N", 0.6667, 0.669, 0.619], ["N", 0.8326, 0.9988, 0.6185], ["N", 0.6591, 0.1644, 0.6203], ["N", 0.8286, 0.494, 0.6196], ["N", 0.9966, 0.8298, 0.6194], ["N", 0.9955, 0.3305, 0.6198], ["Ga", 0.1663, 0.667, 0.5752], ["Ga", 0.3331, 0.9996, 0.5763], ["Ga", 0.167, 0.1673, 0.5753], ["Ga", 0.3332, 0.5007, 0.5748], ["Ga", 0.4993, 0.8344, 0.5756], ["Ga", 0.5002, 0.3334, 0.5749], ["Ga", 0.6671, 0.6674, 0.575], ["Ga", 0.8334, 0.9998, 0.5749], ["Ga", 0.6647, 0.1661, 0.576], ["Ga", 0.8324, 0.4985, 0.5754], ["Ga", 0.0, 0.8327, 0.5754], ["Ga", 0.9993, 0.3329, 0.5754], ["N", 0.0, 0.5, 0.5608], ["N", 0.1667, 0.8333, 0.5608], ["N", 0.0, 0.0, 0.5608], ["N", 0.1667, 0.3333, 0.5608], ["N", 0.3333, 0.6667, 0.5608], ["N", 0.3333, 0.1667, 0.5608], ["N", 0.5, 0.5, 0.5608], ["N", 0.6667, 0.8333, 0.5608], ["N", 0.5, 0.0, 0.5608], ["N", 0.6667, 0.3333, 0.5608], ["N", 0.8333, 0.6667, 0.5608], ["N", 0.8333, 0.1667, 0.5608], ["Ga", 0.0, 0.5, 0.5165], ["Ga", 0.1667, 0.8333, 0.5165], ["Ga", 0.0, 0.0, 0.5165], ["Ga", 0.1667, 0.3333, 0.5165], ["Ga", 0.3333, 0.6667, 0.5165], ["Ga", 0.3333, 0.1667, 0.5165], ["Ga", 0.5, 0.5, 0.5165], ["Ga", 0.6667, 0.8333, 0.5165], ["Ga", 0.5, 0.0, 0.5165], ["Ga", 0.6667, 0.3333, 0.5165], ["Ga", 0.8333, 0.6667, 0.5165], ["Ga", 0.8333, 0.1667, 0.5165], ["N", 0.1667, 0.6667, 0.5021], ["N", 0.3333, 1.0, 0.5021], ["N", 0.1667, 0.1667, 0.5021], ["N", 0.3333, 0.5, 0.5021], ["N", 0.5, 0.8333, 0.5021], ["N", 0.5, 0.3333, 0.5021], ["N", 0.6667, 0.6667, 0.5021], ["N", 0.8333, 1.0, 0.5021], ["N", 0.6667, 0.1667, 0.5021], ["N", 0.8333, 0.5, 0.5021], ["N", 0.0, 0.8333, 0.5021], ["N", 1.0, 0.3333, 0.5021], ["Ga", 0.1667, 0.6667, 0.4579], ["Ga", 0.3333, 1.0, 0.4579], ["Ga", 0.1667, 0.1667, 0.4579], ["Ga", 0.3333, 0.5, 0.4579], ["Ga", 0.5, 0.8333, 0.4579], ["Ga", 0.5, 0.3333, 0.4579], ["Ga", 0.6667, 0.6667, 0.4579], ["Ga", 0.8333, 1.0, 0.4579], ["Ga", 0.6667, 0.1667, 0.4579], ["Ga", 0.8333, 0.5, 0.4579], ["Ga", 0.0, 0.8333, 0.4579], ["Ga", 1.0, 0.3333, 0.4579], ["N", 0.0, 0.5, 0.4434], ["N", 0.1667, 0.8333, 0.4434], ["N", 0.0, 0.0, 0.4434], ["N", 0.1667, 0.3333, 0.4434], ["N", 0.3333, 0.6667, 0.4434], ["N", 0.3333, 0.1667, 0.4434], ["N", 0.5, 0.5, 0.4434], ["N", 0.6667, 0.8333, 0.4434], ["N", 0.5, 0.0, 0.4434], ["N", 0.6667, 0.3333, 0.4434], ["N", 0.8333, 0.6667, 0.4434], ["N", 0.8333, 0.1667, 0.4434], ["Ga", 0.0, 0.5, 0.3992], ["Ga", 0.1667, 0.8333, 0.3992], ["Ga", 0.0, 0.0, 0.3992], ["Ga", 0.1667, 0.3333, 0.3992], ["Ga", 0.3333, 0.6667, 0.3992], ["Ga", 0.3333, 0.1667, 0.3992], ["Ga", 0.5, 0.5, 0.3992], ["Ga", 0.6667, 0.8333, 0.3992], ["Ga", 0.5, 0.0, 0.3992], ["Ga", 0.6667, 0.3333, 0.3992], ["Ga", 0.8333, 0.6667, 0.3992], ["Ga", 0.8333, 0.1667, 0.3992], ["N", 0.1667, 0.6667, 0.3847], ["N", 0.3333, 1.0, 0.3847], ["N", 0.1667, 0.1667, 0.3847], ["N", 0.3333, 0.5, 0.3847], ["N", 0.5, 0.8333, 0.3847], ["N", 0.5, 0.3333, 0.3847], ["N", 0.6667, 0.6667, 0.3847], ["N", 0.8333, 1.0, 0.3847], ["N", 0.6667, 0.1667, 0.3847], ["N", 0.8333, 0.5, 0.3847], ["N", 0.0, 0.8333, 0.3847], ["N", 1.0, 0.3333, 0.3847], ["H", 0.3333, 1.0, 0.3617], ["H", 0.1667, 0.1667, 0.3617], ["H", 0.3333, 0.5, 0.3617], ["H", 0.5, 0.8333, 0.3617], ["H", 0.6667, 0.6667, 0.3617], ["H", 0.6667, 0.1667, 0.3617], ["H", 0.8333, 0.5, 0.3617], ["H", 0.0, 0.8333, 0.3617], ["H", 1.0, 0.3333, 0.3617], ["Ga", 0.0023, 0.4981, 1.0], ["Ga", 0.169, 0.8372, 0.9983], ["Ga", 0.0026, 0.0011, 0.0016], ["Ga", 0.1691, 0.3348, 0.9995], ["Ga", 0.3418, 0.6701, 0.9996], ["Ga", 0.3356, 0.1675, 0.9995], ["Ga", 0.5051, 0.5035, 0.0016], ["Ga", 0.6736, 0.832, 0.0002], ["Ga", 0.5039, 0.9981, 0.0005], ["Ga", 0.6679, 0.3327, 0.9996], ["Ga", 0.8336, 0.6641, 0.9996], ["Ga", 0.8377, 0.1691, 0.0021], ["N", 0.1713, 0.6696, 0.0122], ["N", 0.3369, 0.001, 0.0141], ["N", 0.1703, 0.1684, 0.0148], ["N", 0.3366, 0.502, 0.0146], ["N", 0.5084, 0.8357, 0.0149], ["N", 0.5013, 0.3344, 0.0146], ["N", 0.6699, 0.6665, 0.0154], ["N", 0.8361, 0.0005, 0.0152], ["N", 0.6692, 0.1663, 0.0148], ["N", 0.8362, 0.4988, 0.0146], ["N", 0.0004, 0.8316, 0.0141], ["N", 0.005, 0.335, 0.0154], ["Ga", 0.1673, 0.6674, 0.0577], ["Ga", 0.3336, 0.0003, 0.0583], ["Ga", 0.1676, 0.1675, 0.0587], ["Ga", 0.3335, 0.5002, 0.0586], ["Ga", 0.5014, 0.834, 0.0587], ["Ga", 0.5, 0.3332, 0.0586], ["Ga", 0.6673, 0.6668, 0.0591], ["Ga", 0.8334, 0.9998, 0.059], ["Ga", 0.6667, 0.1667, 0.0587], ["Ga", 0.8335, 0.4997, 0.0584], ["Ga", 0.9999, 0.8326, 0.0583], ["Ga", 0.0011, 0.3339, 0.059], ["N", 0.0, 0.5, 0.0731], ["N", 0.1667, 0.8333, 0.0731], ["N", 0.0, 0.0, 0.0731], ["N", 0.1667, 0.3333, 0.0731], ["N", 0.3333, 0.6667, 0.0731], ["N", 0.3333, 0.1667, 0.0731], ["N", 0.5, 0.5, 0.0731], ["N", 0.6667, 0.8333, 0.0731], ["N", 0.5, 0.0, 0.0731], ["N", 0.6667, 0.3333, 0.0731], ["N", 0.8333, 0.6667, 0.0731], ["N", 0.8333, 0.1667, 0.0731], ["Ga", 0.0, 0.5, 0.1174], ["Ga", 0.1667, 0.8333, 0.1174], ["Ga", 0.0, 0.0, 0.1174], ["Ga", 0.1667, 0.3333, 0.1174], ["Ga", 0.3333, 0.6667, 0.1174], ["Ga", 0.3333, 0.1667, 0.1174], ["Ga", 0.5, 0.5, 0.1174], ["Ga", 0.6667, 0.8333, 0.1174], ["Ga", 0.5, 0.0, 0.1174], ["Ga", 0.6667, 0.3333, 0.1174], ["Ga", 0.8333, 0.6667, 0.1174], ["Ga", 0.8333, 0.1667, 0.1174], ["N", 0.1667, 0.6667, 0.1318], ["N", 0.3333, 1.0, 0.1318], ["N", 0.1667, 0.1667, 0.1318], ["N", 0.3333, 0.5, 0.1318], ["N", 0.5, 0.8333, 0.1318], ["N", 0.5, 0.3333, 0.1318], ["N", 0.6667, 0.6667, 0.1318], ["N", 0.8333, 1.0, 0.1318], ["N", 0.6667, 0.1667, 0.1318], ["N", 0.8333, 0.5, 0.1318], ["N", 0.0, 0.8333, 0.1318], ["N", 1.0, 0.3333, 0.1318], ["Ga", 0.1667, 0.6667, 0.176], ["Ga", 0.3333, 1.0, 0.176], ["Ga", 0.1667, 0.1667, 0.176], ["Ga", 0.3333, 0.5, 0.176], ["Ga", 0.5, 0.8333, 0.176], ["Ga", 0.5, 0.3333, 0.176], ["Ga", 0.6667, 0.6667, 0.176], ["Ga", 0.8333, 1.0, 0.176], ["Ga", 0.6667, 0.1667, 0.176], ["Ga", 0.8333, 0.5, 0.176], ["Ga", 0.0, 0.8333, 0.176], ["Ga", 1.0, 0.3333, 0.176], ["N", 0.0, 0.5, 0.1905], ["N", 0.1667, 0.8333, 0.1905], ["N", 0.0, 0.0, 0.1905], ["N", 0.1667, 0.3333, 0.1905], ["N", 0.3333, 0.6667, 0.1905], ["N", 0.3333, 0.1667, 0.1905], ["N", 0.5, 0.5, 0.1905], ["N", 0.6667, 0.8333, 0.1905], ["N", 0.5, 0.0, 0.1905], ["N", 0.6667, 0.3333, 0.1905], ["N", 0.8333, 0.6667, 0.1905], ["N", 0.8333, 0.1667, 0.1905], ["Ga", 0.0, 0.5, 0.2347], ["Ga", 0.1667, 0.8333, 0.2347], ["Ga", 0.0, 0.0, 0.2347], ["Ga", 0.1667, 0.3333, 0.2347], ["Ga", 0.3333, 0.6667, 0.2347], ["Ga", 0.3333, 0.1667, 0.2347], ["Ga", 0.5, 0.5, 0.2347], ["Ga", 0.6667, 0.8333, 0.2347], ["Ga", 0.5, 0.0, 0.2347], ["Ga", 0.6667, 0.3333, 0.2347], ["Ga", 0.8333, 0.6667, 0.2347], ["Ga", 0.8333, 0.1667, 0.2347], ["N", 0.1667, 0.6667, 0.2492], ["N", 0.3333, 1.0, 0.2492], ["N", 0.1667, 0.1667, 0.2492], ["N", 0.3333, 0.5, 0.2492], ["N", 0.5, 0.8333, 0.2492], ["N", 0.5, 0.3333, 0.2492], ["N", 0.6667, 0.6667, 0.2492], ["N", 0.8333, 1.0, 0.2492], ["N", 0.6667, 0.1667, 0.2492], ["N", 0.8333, 0.5, 0.2492], ["N", 0.0, 0.8333, 0.2492], ["N", 1.0, 0.3333, 0.2492], ["H", 0.3333, 1.0, 0.2722], ["H", 0.1667, 0.1667, 0.2722], ["H", 0.3333, 0.5, 0.2722], ["H", 0.5, 0.8333, 0.2722], ["H", 0.6667, 0.6667, 0.2722], ["H", 0.6667, 0.1667, 0.2722], ["H", 0.8333, 0.5, 0.2722], ["H", 0.0, 0.8333, 0.2722], ["H", 1.0, 0.3333, 0.2722], ["O", 0.3, 0.6421, 0.8617], ["O", 0.8502, 0.7643, 0.7875], ["O", 0.4881, 0.3536, 0.7198], ["Ti", 0.4763, 0.6091, 0.7575], ["Hf", 0.1491, 0.6607, 0.887], ["Ti", 0.2717, 0.1546, 0.8602], ["O", 0.5154, 0.5207, 0.7859], ["O", 0.015, 0.0022, 0.7574], ["Ti", 0.1967, 0.6792, 0.7715], ["N", 0.1471, 0.813, 0.6793], ["N", 0.5583, 0.7189, 0.9066], ["O", 0.1763, 0.0657, 0.8985], ["Ti", 0.5737, 0.128, 0.781], ["Hf", 0.8694, 0.4322, 0.8149], ["N", 0.1428, 0.2483, 0.8625], ["O", 0.2663, 0.4575, 0.8254], ["O", 0.6224, 0.3203, 0.6769], ["Ti", 0.6689, 0.9474, 0.8019], ["O", 0.3721, 0.3803, 0.9034], ["N", 0.3344, 0.1734, 0.9548], ["O", 0.8191, 0.0027, 0.8646], ["O", 0.9712, 0.1622, 0.9112], ["O", 0.7929, 0.1237, 0.6729], ["N", 0.328, 0.6274, 0.7773], ["Ti", 0.9944, 0.954, 0.7982], ["O", 0.8523, 0.0028, 0.803], ["O", 0.799, 0.7368, 0.852], ["Hf", 0.8191, 0.4838, 0.9329], ["Hf", 0.6699, 0.0102, 0.7041], ["Ti", 0.9728, 0.6337, 0.6986], ["O", 0.6917, 0.197, 0.7205], ["O", 0.4757, 0.1464, 0.7476], ["N", 0.1753, 0.1109, 0.8194], ["Ti", 0.5104, 0.1586, 0.9411], ["N", 0.1805, 0.3487, 0.9562], ["O", 0.8667, 0.1673, 0.9607], ["Ti", 0.5476, 0.1144, 0.862], ["Ti", 0.1408, 0.4731, 0.7042], ["Ti", 0.1118, 0.2825, 0.8189], ["N", 0.6362, 0.6519, 0.7237], ["O", 0.9053, 0.8735, 0.9057], ["O", 0.0134, 0.0174, 0.9596], ["Ti", 0.472, 0.826, 0.9303], ["Ti", 0.9086, 0.3272, 0.8714], ["Hf", 0.8109, 0.8229, 0.7449], ["N", 0.5671, 0.784, 0.8292], ["O", 0.6169, 0.0053, 0.7662], ["O", 0.9562, 0.3012, 0.8274], ["O", 0.8029, 0.6272, 0.959], ["O", 0.9784, 0.5044, 0.8574], ["N", 0.3358, 0.508, 0.7221], ["O", 0.1669, 0.8755, 0.9575], ["O", 0.0116, 0.5092, 0.6757], ["Ti", 0.3259, 0.3578, 0.7004], ["Ti", 0.4773, 0.1906, 0.7028], ["O", 0.8265, 0.4983, 0.7241], ["O", 0.7532, 0.305, 0.7796], ["Ti", 0.6506, 0.6571, 0.9319], ["O", 0.1264, 0.8784, 0.7851], ["O", 0.8605, 0.339, 0.9102], ["O", 0.0914, 0.2562, 0.778], ["O", 0.3145, 0.7917, 0.9117], ["Ti", 0.2868, 0.9977, 0.76], ["Ti", 0.8305, 0.3444, 0.7384], ["O", 0.1442, 0.6348, 0.7244], ["Ti", 0.6421, 0.5122, 0.6992], ["Ti", 0.6406, 0.864, 0.8733], ["Ti", 0.8358, 0.0138, 0.9374], ["Ti", 0.315, 0.801, 0.7023], ["O", 0.9876, 0.6451, 0.9112], ["O", 0.5005, 0.996, 0.9579], ["O", 0.0151, 0.5506, 0.7864], ["O", 0.3541, 0.0253, 0.8573], ["O", 0.3441, 0.1937, 0.6752], ["O", 0.7384, 0.2822, 0.8555], ["Ti", 0.6154, 0.4564, 0.8619], ["Ti", 0.8974, 0.7288, 0.884], ["O", 0.7196, 0.8286, 0.9592], ["O", 0.6816, 0.9745, 0.9184], ["O", 0.1853, 0.3688, 0.6743], ["O", 0.1281, 0.4535, 0.8998], ["O", 0.2676, 0.0366, 0.7196], ["Ti", 0.0215, 0.1743, 0.742], ["O", 0.6399, 0.7823, 0.7742], ["N", 0.9933, 0.3355, 0.7279], ["O", 0.8202, 0.6205, 0.6744], ["O", 0.9598, 0.7878, 0.7213], ["O", 0.6148, 0.0728, 0.8198], ["O", 0.5408, 0.9517, 0.8725], ["O", 0.7268, 0.4989, 0.826], ["O", 0.2609, 0.7571, 0.8131], ["Ti", 0.0209, 0.336, 0.9354], ["O", 0.6395, 0.8343, 0.6742], ["O", 0.4792, 0.277, 0.8565], ["N", 0.5017, 0.5137, 0.6745], ["O", 0.5065, 0.511, 0.9582], ["O", 0.5464, 0.1659, 0.9022], ["Hf", 0.6686, 0.6649, 0.8134], ["O", 0.4741, 0.9983, 0.6817], ["Ti", 0.4941, 0.6757, 0.6944], ["Ti", 0.344, 0.3525, 0.9425], ["Hf", 0.2107, 0.9059, 0.8271], ["O", 0.0157, 0.9943, 0.6735], ["O", 0.3993, 0.7049, 0.9601], ["Ti", 0.0008, 0.0637, 0.8781], ["O", 0.387, 0.0455, 0.797], ["O", 0.9822, 0.4648, 0.9586], ["O", 0.0866, 0.7744, 0.8619], ["O", 0.5145, 0.5336, 0.8517], ["O", 0.8222, 0.0016, 0.7288], ["O", 0.4894, 0.8137, 0.7202], ["O", 0.1686, 0.2111, 0.7202], ["Hf", 0.2909, 0.4553, 0.8727], ["Ti", 0.1541, 0.0111, 0.9391], ["N", 0.6532, 0.3154, 0.9573], ["Ti", 0.0993, 0.9375, 0.6991], ["Ti", 0.3627, 0.6655, 0.8208], ["N", 0.0843, 0.0023, 0.8407], ["N", 0.3248, 0.6746, 0.6765], ["O", 0.3055, 0.8516, 0.7492], ["N", 0.7174, 0.557, 0.9009]]}, "definitions": "The barrier for holes is the channel's valence edge less the insulator's, and that for electrons is the insulator's conduction edge less the channel's. By our own rule, the glass's valence edge passes over one filled level for every 20 anions, which in oxides usually puts it 0.2 to 0.7 eV under the highest, and with nitrogen can put it further. Its conduction edge passes over up to as many empty levels that are spread over fewer than ten atoms.", "run_times": ["r²SCAN and HSE06 on the channel's crystal (4 atoms): 11 s on 16 vCPUs (Intel Xeon).", "melt, quench and vibrations of the glass with PET-MAD, 6 runs (110 atoms): 1,026 to 2,282 s each on 4 vCPUs (AMD EPYC, Intel Xeon).", "r²SCAN relaxation of the glass in the DFT code, 6 runs (110 atoms): 289 to 811 s each on 16 vCPUs (AMD EPYC, Intel Xeon).", "levels of the glass in the DFT code, once with HSE06 and twice with dielectric-dependent PBE0, 6 runs (110 atoms): 410 to 953 s each on 16 vCPUs (AMD EPYC).", "melt and quench of the insulator on the channel with PET-MAD, 10 runs (289 atoms): 1,059 to 1,849 s each on 16 vCPUs (AMD EPYC, Intel Xeon).", "r²SCAN relaxation of the stack in the DFT code, 10 runs (379 atoms): 529 to 1,049 s each on 16 vCPUs (AMD EPYC, Intel Xeon)."]}